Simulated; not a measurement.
{"formula": "K4NpPu3O8", "space_group": "R-3m", "property": "Bader charges", "method": {"name": "r²SCAN+U (U = 1 eV on Np and 1 eV on Pu), with Bader's analysis of the density", "program": "our DFT code", "known_error": "In our tests on over 100 crystals, our DFT code's and VASP's mean charges of an element differed by 0.01 e in the median, and by about 0.3 e at most, in perchlorates, where our DFT code's match a calculation with all the electrons."}, "notes": ["A Bader charge is not an oxidation state: in a salt it's usually smaller, and in an alloy it also counts how the atoms share the space.", "Our own script averages the atoms' charges, and gives any maximum of the density on a bond between two like atoms of a non-metal or metalloid to those atoms.", "The values leave out spin–orbit coupling.", "The remaining notes are on the crystal's structure and ground state.", "The ground state's moments on neptunium and plutonium are the spins alone, without the orbital moments that spin–orbit coupling brings. The real moments on neptunium and plutonium, and their order, may be quite different, or they may vanish.", "With spin–orbit coupling a gap in r²SCAN+U is usually too narrow, so it needn't be nearer the real one than the gap without.", "r²SCAN+U can choose the wrong magnetic order, or give one to a crystal that really has none."], "caution": "The crystal's structure or ground state is in some doubt; see the notes after the results.", "structure": {"cell": {"a": 7.223, "c": 18.633}, "sites": [["K", "3a", 0, 0, 0], ["K", "9e", 0.5, 0, 0], ["Np", "3b", 0, 0, 0.5], ["Pu", "9d", 0.5, 0, 0.5], ["O", "6c", 0, 0, 0.2299], ["O", "18h", 0.1668, 0.8332, 0.564]], "relaxed_in": "r²SCAN+U (U = 1 eV on Np and 1 eV on Pu)", "starting_structure": "a calculated one from the Alexandria database"}, "values": {"mean_charges_e": {"K": 0.8, "Np": 2.06, "Pu": 1.99, "O": -1.4}, "mean_basin_volumes_Å3": {"K": 19.4, "Np": 19.4, "Pu": 19.0, "O": 15.9}}, "ground_state": {"method": "r²SCAN+U", "program": "our DFT code", "energy_above_hull_meV_per_atom": 13, "magnetic_order": "ferrimagnetic", "kind_of_order_is_decided_in_this_method": false}, "notes_on_the_results": {"notes": ["The remaining notes are on the crystal's structure and ground state.", "The magnetic order is undecided, since the lowest states are too close to rank with confidence.", "The gap depends on the order: in r²SCAN+U and on the same k-points, another state, with opposed spins and no net moment, has a gap that is 0.13 eV wider.", "An order of the f orbitals strains the crystal by up to 0.3%, which is averaged out in the structure that is given."]}, "run_times": {"this_property": ["Our DFT code, r²SCAN+U single point with Bader charges (16 atoms, 150 k-points, spin-polarised): 76 s on 16 vCPUs (Intel Xeon)."]}}